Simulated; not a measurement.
{"formula": "SrScAu2", "space_group": "Fm-3m", "property": "Mössbauer parameters", "of": {"nucleus": "197Au"}, "method": {"name": "r²SCAN", "program": "dft", "known_error": "In our tests on ten salts, and no alloy, its splittings missed the measured ones by 0.4 mm/s on average, and by as much where they were small."}, "notes": ["The parameters are for atoms at rest. They are calculated with harder PAW data than usual. Velocities are for the γ ray of 77.3 keV.", "The line was fitted to shifts from −1.47 to +2.45 mm/s, so one outside that range may be further off.", "The values leave out spin–orbit coupling."], "values": {"sites": {"Au": {"isomer_shift_mm_per_s": null, "quadrupole_splitting_mm_per_s": 0}}}, "structure": {"cell": {"a": 7.177}, "sites": [["Sr", "4a", 0, 0, 0], ["Sc", "4b", 0.5, 0.5, 0.5], ["Au", "8c", 0.25, 0.25, 0.25]], "relaxed_in": "r²SCAN", "starting_structure": "a guess, made by putting other elements into a known structure and scaling its cell"}, "ground_state": {"method": "r²SCAN", "program": "dft", "energy_above_hull_meV_per_atom": 231, "magnetic_order": "none"}, "notes_on_the_results": {"notes": ["At Au the isomer shift comes out as +6.14 mm/s.", "By Löwdin's projections, Au's d orbitals hold 9.66 electrons. These counts move charge from anions to cations, so they compare only between sites with like neighbours, and to about 0.03 electron.", "The isomer shift is against a source in Pt, from the density at the nucleus by a straight line that is fitted to the measured shifts of 12 sites. It misses those by nearly a fifth of their range, so the shift isn't given as a value."]}, "run_times": {"this_property": ["r²SCAN single point with electric field gradients, 2 runs (4 atoms, 800 eV cutoff): 24 s (16×16×16 k-mesh) and 49 s (22×22×22 k-mesh) on 4 vCPUs (AMD EPYC).", "r²SCAN single point (4 atoms, 13×13×13 k-mesh): 12 s on 4 vCPUs (AMD EPYC).", "Together these used 5.7 vCPU-minutes."]}}